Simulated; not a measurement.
{"property": "capture of carriers at a defect's level", "host": "monoclinic HfO₂", "formula": "HfO2", "space_group": "P2_1/c", "defect": "Mg on a site of Hf next to Mg on a site of Hf", "symbol": "Mg_Hf–Mg_Hf", "level": "(-1/-2)", "method": "Every value is calculated by DFT, and not measured, in our plane-wave PAW DFT code. Each is under its method's name: the screened hybrid HSE06; DD-r²SCAN, which is r²SCAN with a share of 1/ε∞ = 0.22 of unscreened exact exchange; the middle-range hybrid HISS; or plain r²SCAN, whose gap is too narrow. The cell has 144 sites, on r²SCAN's lattice, with one mean-value k-point and smooth cutoffs centred on 510 eV (HSE06 and HISS) and 540 eV (DD-r²SCAN and r²SCAN). Each charge's start came from a search of many sites, shapes and spins in r²SCAN and HSE06, on an earlier build, or from further HSE06 relaxations that bettered it. HSE06 relaxed those starts. To find two states that a downhill path joins, one charge's structure is then given the other charge and relaxed. Each method relaxed both states at those spins, and followed each along the line through the minima, with closed shells kept unpolarised. Lower electronic states were searched for at both minima's structures, and not at the other points. The points take a looser SCF tolerance than the default, which moved a test's energy by under 0.2 meV. Where the carrier leaves its orbital on the defect, the difference of the two curves is extended as a straight line. Levels have Kumagai and Oba's correction (Phys. Rev. B 89, 195205), and count from that method's own band edges. The ions beyond the cell are added, as a second vibration that a point charge displaces, to the relaxation energies, Huang–Rhys factors, light, barriers and cross-sections. Cross-sections follow Alkauskas, Yan and Van de Walle (Phys. Rev. B 90, 075202), on each method's anharmonic curves. All take HSE06's electron–phonon coupling with the bands within 26 meV of the edge, uncorrected for the cell's charge, and a point charge's Sommerfeld factor at HSE06's harmonic mean mass. That analysis is by our own code. There is no spin–orbit coupling, dispersion term, vibrational entropy or narrowing of the gap by vibrations.", "lab_check": {"result": "This kind missed most of the marks that were set before it was compared with measurements. Only its levels passed. The figures are HSE06's, mostly for Si, Ge and GaN, and no gate oxide or silicon nitride was checked.", "levels": "Passed in HSE06 and DD-r²SCAN, and missed in the other two. 55 of 57 were found, and missed by 0.13 eV on average (10% of the gap), and by up to 0.67. DD-r²SCAN's missed by 0.13, HISS's by 0.18 and r²SCAN's by 0.28. Differences within a host missed by 0.14 eV, which is 90% of their mean size, though those over 0.2 eV had the right sign in 93% of pairs. The only three in oxides (Ga₂O₃ and ZnO) were all about 0.4 eV too shallow (34 to 71% of their depth). HSE06's gaps of GaN and AlN are 8% too narrow, and the other hybrids' 5 to 16% too wide. Oxides' gaps may be further off.", "relaxation_energies": "Missed. 20 were too large by 0.17 eV on average (53% of the measured mean), as an offset and not a factor, and the other hybrids' were larger still. In GaN about 0.07 eV of that comes from how the measured ones are defined. Changes within a host were good to 28%, and those over 0.1 eV had the right sign in 96% of pairs. Ten phonon energies were 37% too low, largely as they leave out the ions beyond the cell.", "light": "Missed. All 16 energies were too low, by 0.45 eV on average (17%; DD-r²SCAN's missed by 12% and HISS's by 11%) and by up to 1.3 in ZnO, though changes over 0.2 eV within a host all had the right sign. Ten widths in GaN were within 11% on average, but their order was unreliable.", "cross_sections": "Missed badly. 30 of 44 got a value. The 16 that release under three times their relaxation energy were off by a median factor of 10, and by up to 10⁵. The other 14 were off by a median factor of about 6,000, and by up to 10¹⁰ or more, nearly all too low, as were all 7 at attractive centres.", "barriers": "Missed. The cross-sections' own had a value for only 11, which missed by 0.02 eV on average, or as much as their size. Of the 16 classical barriers on the curves, 8 were under 0.1 eV, and the rest were 0.12 to 2.3 eV. So a high barrier or a small cross-section here doesn't show that the real capture is slow."}, "known_error": "A random sample, of 69 levels of 25 defects, was repeated in HSE06 in a cell about twice as large, at one k-point. In gaps over 2 eV the levels moved by 0.3% of the gap on average, the relaxation energies by 1.5% of their mean and the barriers by 5% of theirs. In narrower gaps those were 1.3%, 7% and 27%, the last mostly in a few cases. Cross-sections typically moved under twofold, but at worst by over 10⁵ (in Ge). By the later, fuller set of those repeats, about one in nine distances between the minima, and one in seven Huang–Rhys factors, moved by 10% or more. Searching 26 crossings in all coordinates changed their barriers by about 20% of their mean, and lowered 5 by over 0.1 eV. In a small cell, VASP's HSE06 repeated 172 sums of the two relaxation energies to 0.3% of their mean in the wider gaps, and to 0.5% in the narrower. In one more it ended in another electronic state, and was 55% higher. A barrier that rests on an extended curve is rough. Searching 61 defects again, with three times the random moves, found a lower state at 7 of their 183 stable charges (4%).", "definitions": "Q is the mass-weighted distance along the straight line from the higher charge's minimum (x = 0) to the lower's (x = 1). A charge's relaxation energy is its energy at the other's structure above its own minimum. Its phonon energy is from the cell's curvature along Q about that minimum, and its Huang–Rhys factor counts the phonons in its relaxation. A barrier on the curves is the least classical energy at which the two states meet, with the carrier at its band's edge. Tunnelling or a crossing off the line can make a real activation energy far lower, and a repulsive centre's field adds to it. Marcus's is (released − λ)²/4λ, for the mean relaxation energy λ, where the two are within twofold. A capture is inverted if it releases more than the final charge's relaxation energy. Light's energies are vertical ones, between the level and that band's edge. They're given where they lie in the gap and both charges keep the carrier on the defect, and don't show that it glows. A width is at half height, for a Gaussian. It takes one vibration along the line for all those in the cell, and so is narrower than they would give wherever soft and stiff ones both take part. A cross-section is for direct capture by many phonons alone, into one final structure, and is the coefficient over √(3kT/m), with the density-of-states mass. It leaves out capture through excited or hydrogen-like states, other vibrations, Auger capture and light, so a real one can be far larger. The carrier is taken to be in its band, though many oxides trap holes by themselves. A host's atom between the sites, with an empty site beside it, has sometimes just swung aside by about 1 Å, with its bonds whole. A small v is a vacancy.", "notes_with_values_in_HSE06_unless_they_name_another_method": ["In this host HSE06 traps a hole with no defect, about 0.11 eV from its band's edge. So a defect binds one only by as much as its level is deeper than that.", "Some of these results are doubtful; see the notes after them."], "band_gap_eV": {"HSE06": 5.72, "DD-r²SCAN": 6.58, "HISS": 6.58, "r²SCAN": 4.59}, "level_above_valence_band_eV": {"HSE06": 1.81, "DD-r²SCAN": 2.23, "HISS": 2.34, "r²SCAN": 1.0}, "distance_between_the_minima_u½Å": {"HSE06": 4.11, "DD-r²SCAN": 4.18, "HISS": 4.18, "r²SCAN": 3.89}, "longest_move_of_an_atom_Å": {"HSE06": 0.43, "DD-r²SCAN": 0.45, "HISS": 0.45, "r²SCAN": 0.41}, "part_of_each_relaxation_energy_from_ions_beyond_the_cell_eV": 0.28, "states": [{"charge": -1, "net_spin_μB": 1, "structure_in_HSE06": "One O lies between the sites, with 1 O at 1.31 Å and 1 Mg at 2.04 Å. One Mg lies 0.43 Å from a 7-fold site of Hf, with 7 O at 2.02 to 2.44 Å. One Mg lies on a 7-fold site of Hf, with 6 O at 2.02 to 2.31 Å. A 3-fold site of O is empty, 1.39 Å from the O, 2.36 Å from the Mg and 2.29 Å from the Mg.", "relaxation_is_a_rough_one_from_an_extended_curve_in": "r²SCAN", "relaxation_energy_eV": {"HSE06": 1.5, "DD-r²SCAN": 1.61, "HISS": 1.79, "r²SCAN": 1.2}, "phonon_energy_meV": {"HSE06": 27, "DD-r²SCAN": 27, "HISS": 28, "r²SCAN": 25}, "Huang_Rhys_factor": {"HSE06": 49.0, "DD-r²SCAN": 52.0, "HISS": 57.0, "r²SCAN": 40.0}}, {"charge": -2, "net_spin_μB": 0, "structure_in_HSE06": "One O lies between the sites, with 1 O at 1.47 Å, 1 Mg at 2.02 Å and 1 Hf at 2.41 Å. One Mg lies on a 7-fold site of Hf, with 7 O at 2.02 to 2.25 Å. One Mg lies on a 7-fold site of Hf, with 6 O at 2.03 to 2.31 Å. A 3-fold site of O is empty, 1.04 Å from the O, 2.22 Å from the Mg and 2.28 Å from the Mg.", "relaxation_energy_eV": {"HSE06": 1.52, "DD-r²SCAN": 1.56, "HISS": 1.63, "r²SCAN": 1.35}, "phonon_energy_meV": {"HSE06": 27, "DD-r²SCAN": 27, "HISS": 28, "r²SCAN": 27}, "Huang_Rhys_factor": {"HSE06": 49.0, "DD-r²SCAN": 50.0, "HISS": 52.0, "r²SCAN": 44.0}}], "electron_capture": {"reaction": "Mg_Hf–Mg_Hf(-1) + e⁻ → Mg_Hf–Mg_Hf(-2)", "centre": "repulsive", "energy_released_eV": {"HSE06": 3.91, "DD-r²SCAN": 4.35, "HISS": 4.24, "r²SCAN": 3.59}, "Marcus's_barrier_eV": {"HSE06": 0.95, "DD-r²SCAN": 1.21, "HISS": 0.94, "r²SCAN": 1.04}, "emitted_light_eV": {"HSE06": 2.39, "DD-r²SCAN": 2.79, "HISS": 2.61, "r²SCAN": 2.24}, "its_width_at_0_K_eV": {"HSE06": 0.52, "DD-r²SCAN": 0.53, "HISS": 0.54, "r²SCAN": 0.51}, "absorbed_light_that_frees_the_carrier_eV": {"HSE06": 5.41, "DD-r²SCAN": 5.96, "HISS": 6.02}, "direct_multiphonon_cross_section_at_300_K_cm²": {"HSE06": "under 1e-24", "DD-r²SCAN": "under 1e-24", "HISS": "under 1e-24", "r²SCAN": "under 1e-24"}, "in_HSE06": {"coupling_eV_per_u½Å": 0.027, "coupling_taken_at": "Mg_Hf–Mg_Hf(-1)", "Sommerfeld_factor_at_300_K": 0.009}}, "hole_capture": {"reaction": "Mg_Hf–Mg_Hf(-2) + h⁺ → Mg_Hf–Mg_Hf(-1)", "centre": "attractive", "energy_released_eV": {"HSE06": 1.81, "DD-r²SCAN": 2.23, "HISS": 2.34, "r²SCAN": 1.0}, "barrier_rests_on_an_extended_curve_in": "HSE06, DD-r²SCAN, HISS and r²SCAN", "barrier_on_the_curves_eV": {"HSE06": 0.01, "DD-r²SCAN": 0.09, "HISS": 0.05, "r²SCAN": 0.01}, "Marcus's_barrier_eV": {"HSE06": 0.01, "DD-r²SCAN": 0.07, "HISS": 0.06, "r²SCAN": 0.02}, "emitted_light_eV": {"HSE06": 0.3, "DD-r²SCAN": 0.62, "HISS": 0.55}, "absorbed_light_that_frees_the_carrier_eV": {"HSE06": 3.33, "DD-r²SCAN": 3.79, "HISS": 3.96, "r²SCAN": 2.35}, "doubts_on_the_cross_section": "A value over 1.4e-14 cm² passes what s-wave scattering allows at 300 K, so it only shows that the capture is very fast.", "direct_multiphonon_cross_section_at_300_K_cm²": {"HSE06": 6.2e-13, "DD-r²SCAN": 8.1e-14, "HISS": 1.9e-13, "r²SCAN": 5.6e-13}, "its_range_among_the_hybrids_in_decades": 0.9, "in_HSE06": {"coupling_eV_per_u½Å": 0.022, "coupling_taken_at": "Mg_Hf–Mg_Hf(-1)", "Sommerfeld_factor_at_300_K": 30.0, "coefficient_at_300_K_cm³_per_s": 4.1e-06, "cross_section_cm²": {"150 K": 1.2e-12, "450 K": 4e-13}, "its_activation_energy_near_300_K_eV": -0.03}}, "agreement_between_methods": {"the_level_lies": {"in the gap's lower half": "HSE06, DD-r²SCAN, HISS and r²SCAN"}, "the_lower_barrier_on_the_curves_is": {"the hole's": "HSE06, DD-r²SCAN, HISS and r²SCAN"}, "the_electron's_capture_is": {"inverted": "HSE06, DD-r²SCAN, HISS and r²SCAN"}, "the_hole's_capture_is": {"inverted": "HSE06, DD-r²SCAN and HISS", "not inverted": "r²SCAN"}, "range_of_λ_among_the_hybrids_as_percent_of_its_mean": 12}, "atoms_in_HSE06": {"orbital_that_takes_the_carrier": "By Löwdin's projections at x = 0.5 and one k-point, which can make like atoms differ, it has 50% on O1 (mostly p) and 28% on O2 (mostly p), and 2% on the half of the atoms that is furthest from the defect.", "bonds_and_near_distances_that_change_most_Å_from_-1_to_-2": ["Hf1–O1 2.933 → 2.407", "O2–Mg1 2.442 → 2.146", "O1–O2 1.306 → 1.474", "Hf2–O2 2.368 → 2.495", "Hf1–O12 2.229 → 2.355", "O3–Mg1 2.018 → 2.094"], "columns": "atom | place at x = 0, in Å from the defect's middle | move to x = 1, in Å | moments at x = 0 and 1, in μB | Bader charges likewise", "nearest_atoms": ["O1 | 0.09 1.04 -0.32 | 0.23 -0.20 0.31 | 0.54 0.00 | -0.35 -0.75", "Mg1 | -1.87 0.88 0.24 | 0.18 0.05 0.01 | 0.01 0.00 | 1.76 1.77", "Mg2 | 1.52 -1.82 -0.38 | 0.00 0.02 -0.01 | 0.00 0.00 | 1.77 1.77", "O2 | -0.06 2.32 -0.53 | -0.02 -0.10 0.19 | 0.33 0.00 | -0.54 -0.84", "O4 | -0.34 -2.60 -0.45 | 0.00 0.01 -0.01 | 0.00 0.00 | -1.41 -1.42", "O5 | -2.62 -0.61 1.41 | 0.03 0.01 -0.02 | 0.00 0.00 | -1.45 -1.44", "O6 | -2.21 -0.51 -1.24 | 0.03 0.02 -0.02 | 0.00 0.00 | -1.44 -1.44", "O7 | 2.58 -3.20 -1.48 | 0.00 -0.01 0.00 | 0.00 0.00 | -1.44 -1.44", "O8 | 0.68 -0.89 -2.07 | 0.06 -0.11 -0.12 | 0.03 0.00 | -1.38 -1.38", "O9 | 2.14 -3.12 1.17 | 0.00 -0.01 0.00 | 0.00 0.00 | -1.43 -1.43", "O10 | -2.55 2.07 -1.47 | -0.02 0.00 0.00 | 0.00 0.00 | -1.44 -1.43", "Hf1 | 1.01 0.65 2.44 | -0.06 0.03 -0.14 | 0.00 0.00 | 2.74 2.75", "Hf2 | -1.07 3.16 -2.50 | 0.02 -0.05 0.05 | 0.01 0.00 | 2.76 2.75", "O12 | 2.13 -0.48 4.00 | 0.01 0.00 -0.02 | 0.00 0.00 | -1.41 -1.41"]}, "curves_in_HSE06": {"columns": "x | Q in u½Å | the cell's energy in eV above its own minimum, of Mg_Hf–Mg_Hf(-1) | of Mg_Hf–Mg_Hf(-2). Brackets mark a point that the curve leaves out, as one charge's electrons are changing their state there or before it, and a dash one that wasn't obtained.", "points": ["-1.30 | -5.33 | 2.592 | 6.132", "-0.95 | -3.93 | 1.400 | 4.495", "-0.63 | -2.60 | 0.606 | 3.169", "-0.32 | -1.30 | 0.149 | 2.093", "0.00 | 0.00 | 0.000 | 1.236", "0.25 | 1.03 | 0.088 | 0.714", "0.50 | 2.06 | 0.343 | 0.330", "0.75 | 3.08 | 0.741 | 0.087", "1.00 | 4.11 | (1.219) | 0.000", "1.32 | 5.44 | (1.634) | 0.169", "1.60 | 6.56 | – | 0.639", "1.85 | 7.60 | – | 1.446", "2.09 | 8.59 | – | 2.652"]}, "host_crystal": {"primitive_cell_Å": ["5.1136 0.0000 -0.0068", "0.0000 5.1816 0.0000", "-0.8647 0.0000 5.2237"], "supercell_matrix": [[-1, 2, -1], [1, 2, 1], [2, -1, -1]], "nearest_image_Å": 12.4, "means_over_directions_in_r²SCAN": {"optical_permittivity": 4.55, "static_permittivity": 17.6, "mean_longitudinal_optical_phonon_meV": 83}, "masses_of_one_band_and_valley_in_HSE06": {"electron": {"density_of_states": 1.6, "harmonic_mean": 1.3}, "hole": {"density_of_states": 3.1, "harmonic_mean": 2.7}}}, "notes_on_the_results": {"notes_with_values_in_HSE06_unless_they_name_another_method": ["Mg_Hf–Mg_Hf(-1) is never the lowest charge (a negative U), by at least 0.05 eV: 0 and -2 are equal at 1.61 eV from the valence band's edge.", "This Mg_Hf–Mg_Hf(-2) lies 0.25 eV above the lowest that was found at that charge, and so is metastable. The level between the two charges' lowest states is at 1.56 eV from the valence band's edge.", "In HSE06 the carrier changes its orbital on the defect between the minima. The curves keep to one orbital, so barriers beyond that change are less sure."]}, "run_times": ["HSE06 relaxation and search for lower electronic states in our DFT code, 4 runs (144 atoms): 30 to 45 s each on one H100.", "HSE06 in our DFT code: both charges' relaxations, the points of both curves, and the searches for lower electronic states (144 atoms): 241 s on one H100.", "HSE06 relaxation of the perfect supercell, and band edges in the primitive cell, in our DFT code (144 atoms): 19 s on one H200.", "HSE06 electron–phonon couplings with the band edges in our DFT code (144 atoms): 182 s on one H100.", "DD-r²SCAN in our DFT code: both charges' relaxations, the points of both curves, and the searches for lower electronic states (144 atoms): 284 s on one H100.", "DD-r²SCAN relaxation of the perfect supercell, and band edges in the primitive cell, in our DFT code (144 atoms): 17 s on one H200.", "HISS in our DFT code: both charges' relaxations, the points of both curves, and the searches for lower electronic states (144 atoms): 323 s on one H100.", "HISS relaxation of the perfect supercell, and band edges in the primitive cell, in our DFT code (144 atoms): 49 s on one H200.", "r²SCAN in our DFT code: both charges' relaxations, the points of both curves, and the searches for lower electronic states (144 atoms): 1,302 s on 32 vCPUs (Intel Xeon 6975P-C).", "r²SCAN relaxation of the perfect supercell, and band edges in the primitive cell, in our DFT code (144 atoms): 20 s on 32 vCPUs (AMD EPYC)."]}